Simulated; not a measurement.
{"formula": "K2CeTbTe4", "space_group": "P2/m", "property": "magnetic ground state among collinear orders", "method": {"name": "r²SCAN+rVV10", "program": "our DFT code", "known_error": "On compounds of Ce, Yb and the actinides in our tests, it told rightly whether a magnet has a net moment or is an antiferromagnet in 29 of 41, and gave moments to 30 of 43 that have no magnetic order. Its competing phases and elements may have used any of our builds. Put on one zero, their energies agreed within 0.13 meV per atom in nine of ten, but about one magnetic run in fifty ended in another state."}, "notes": ["The moments are spins alone, and a site's is that within a sphere whose radius is about 0.4 of its atom's shortest bond.", "Tb is calculated as trivalent, with its 4f electrons held in the core, so their moment and levels are left out. Its PAW file is pslibrary's, regenerated with an added f projector that was set by agreement with VASP.", "r²SCAN leaves the 4f electron of trivalent Ce at the Fermi level, which can make an insulator a metal. A partly filled 4f shell has several states in r²SCAN, and a calculation can end in one that is up to 0.1 eV per atom above the lowest.", "The ground state's values with spin–orbit coupling are our DFT code's without it, plus the changes that VASP finds in r²SCAN, since our DFT code can't add it with our PAW files that hold 4f electrons in the core.", "The moment on Ce is the spin alone, without the orbital moment, which opposes the spin and is usually larger."], "caution": "Some of these results are doubtful; see the notes after them.", "structure": {"cell": {"a": 7.897, "b": 4.555, "c": 8.506, "beta": 107.98}, "sites": [["K", "1a", 0, 0, 0], ["K", "1e", 0.5, 0.5, 0], ["Ce", "1f", 0, 0.5, 0.5], ["Tb", "1g", 0.5, 0, 0.5], ["Te", "2m", 0.2469, 0, 0.7171], ["Te", "2n", 0.2696, 0.5, 0.2866]], "relaxed_in": "r²SCAN+rVV10", "starting_structure": "a calculated one from the Alexandria database"}, "values": {"magnetic_order_without_the_4f_moments_of_Tb": "antiferromagnetic", "kind_of_order_is_decided_in_this_method": false, "net_moment_without_the_4f_moments_of_Tb_μB_per_formula_unit": 0.0, "site_moments_without_the_4f_moments_of_Tb_μB": {"Ce": [1.04, -1.04]}, "with_spin_orbit": {"sizes_of_spin_moments_without_the_4f_moments_of_Tb_μB": {"Ce": 1.03}}, "without_it_on_the_same_k_points": {"sizes_of_spin_moments_without_the_4f_moments_of_Tb_μB": {"Ce": 1.04}}, "list_of_orders": [{"order": "the ground state's order (spins opposed in all of the Ce–Ce pairs at 4.55 Å, all at 7.90 Å and all at 8.51 Å)", "energy_meV_per_magnetic_atom": -188}, {"order": "spins opposed in none of the Ce–Ce pairs at 4.55 Å, none at 7.90 Å and all at 8.51 Å", "energy_meV_per_magnetic_atom": -187}, {"order": "spins opposed in all of the Ce–Ce pairs at 4.55 Å, none at 7.90 Å and none at 8.51 Å", "energy_meV_per_magnetic_atom": -0.9}, {"order": "spins opposed in all of the Ce–Ce pairs at 4.55 Å, none at 7.90 Å and all at 8.51 Å", "energy_meV_per_magnetic_atom": -0.8}, {"order": "parallel spins", "energy_meV_per_magnetic_atom": 0}]}, "ground_state": {"method": "r²SCAN+rVV10", "program": "our DFT code", "energy_above_hull_meV_per_atom": 3}, "notes_on_the_results": {"notes": ["The values with spin–orbit coupling rest on a further run, with no atom moved and the spins started along c. All the others leave it out. That run, and the one without it on the same k-points, are VASP's in r²SCAN, since our DFT code can't add it with our PAW files that hold 4f electrons in the core. VASP's hold them there too. A small change in Ce's spin doesn't show that the coupling matters little.", "By their coarse meshes of k-points, the list's energies can be several meV off.", "The magnetic order is undecided, since the lowest states are too close to rank with confidence. One of them has a net moment of 1.0 μB per formula unit, and the values are for another. Spins are opposed in all of the Ce–Ce pairs at 4.55 Å. The spins form alternating (1 1 −1) layers, 3.8 Å apart.", "This is the lowest state found from nine collinear starts. The list's distances and energies, per Ce, are from rougher runs with fewer k-points, on the structure relaxed from parallel spins. With the two compared states relaxed and with the full k-points, this state lies 0.5 meV per Ce below parallel spins. The list leaves out further states, from −0.5 up.", "The list's differences are far larger than the final runs', so its states probably have other fillings of the orbitals, and those differences aren't couplings of the spins.", "Beside the open 4f shell of trivalent Ce, the gap in r²SCAN+rVV10 usually opens at the 4f levels, and one of this size was typically a third of HSE06's in our tests."]}}